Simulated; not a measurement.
{"formula": "Tl2PbNb2O7", "space_group": "C2/m", "property": "band gap", "method": {"name": "HSE06, without phonons or spin–orbit coupling, but for the values that name the coupling", "program": "dft", "known_error": "In our tests on 25 oxides of early transition metals to which it gave 2 to 4 eV, HSE06 missed the measured gap, mostly an edge of absorption, by 0.4 eV on average, and was usually too wide."}, "notes": ["The change that spin–orbit coupling makes to the gap is from HSE06 made self-consistent with it.", "Coordinates of k are in the reciprocal axes of the conventional cell."], "structure": {"cell": {"a": 5.668, "b": 5.637, "c": 11.447, "beta": 100.58}, "sites": [["Tl", "4i", 0.1874, 0, 0.3939], ["Pb", "2a", 0, 0, 0], ["Nb", "4i", 0.4133, 0, 0.8125], ["O", "2b", 0, 0.5, 0], ["O", "4i", 0.3802, 0, 0.6484], ["O", "8j", 0.1898, 0.2528, 0.8279]], "relaxed_in": "r²SCAN+rVV10", "starting_structure": "a calculated one from the Alexandria database"}, "values": {"band_gap_eV": 2.49, "gap_type": "indirect", "valence_top_at": "zone-boundary point k = (0.5, 0.5, −0.5)", "conduction_bottom_at": "Γ", "least_direct_gap_eV": 3.42, "least_direct_gap_at": "zone-boundary point k = (0, 0, 0.5)", "band_gap_with_spin_orbit_eV": 2.48, "least_direct_gap_with_spin_orbit_eV": 3.4}, "ground_state": {"method": "r²SCAN+rVV10", "program": "dft", "energy_above_hull_meV_per_atom": 1, "band_gap_eV": 1.84, "band_gap_with_spin_orbit_eV": 1.83, "magnetic_order": "none"}, "run_times": {"this_property": ["HSE06 single point with band energies, 2 runs (12 atoms): 7 s (30 k-points, bands at 1 k-point) and 22 s (64 k-points, bands at 3 k-points) on 16 vCPUs (Intel Xeon).", "HSE06+SOC single point with band energies (12 atoms, 30 k-points, bands at 1 k-point): 2.1 min on 16 vCPUs (Intel Xeon).", "Together these used 42 vCPU-minutes."]}}